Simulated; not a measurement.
{"formula": "Hf4WZn3", "space_group": "P4/mmm", "property": "orbital make-up of the electronic states", "method": {"name": "r²SCAN, with Löwdin's projections of the states", "program": "our DFT code", "known_error": "In our tests on 61 crystals, our DFT code and VASP agreed within 0.05 eV on a centre and 1 point on a share nine times in ten, but another choice of orbitals often changes a share by 10 to 60% of itself, and typically moves a centre by 0.1 eV, or by 0.3 for an early metal's d and 0.7 for a metal's p."}, "notes": ["Our DFT code projects the states on free atoms' orbitals, made orthogonal by Löwdin's method, and our own script averages over energy, so counts and shares are approximate.", "A shell's centre is the mean energy of the middle 80% of its filled states, over all its element's atoms, and its marks are the means around their 10% and 90% points. Its count includes its share of the bonds, so a formally empty shell has one too.", "In our tests against measurement (in arXiv:1505.05245 and arXiv:2007.11150), r²SCAN put the d states of Zn and Cd 1.6 to 3.2 eV too high.", "Energies are from the Fermi level, and states are counted down to −17 eV. A shell may have gaps between its marks, so its centre is a mean and needn't be a level. Weight in a distant band can pull a mark far out, and the centre too.", "Densities of states are of both spins, and are converged to about 5%, except beside narrow peaks and in dips. Those at the Fermi level are averaged over about 0.1 eV, so beside a steep edge they take in its tail.", "The rest of the states lies in shells that aren't named, such as most elements' outer s, or in no orbital, as between the atoms. Most metals' empty p shells aren't projected on, so their neighbours' counts and shares take in part of that weight.", "These states are calculated without spin–orbit coupling, which would split Hf 5d and W 5d."], "structure": {"cell": {"a": 3.331, "c": 12.982}, "sites": [["Hf", "2g", 0, 0, 0.1216], ["Hf", "2g", 0, 0, 0.375], ["W", "1c", 0.5, 0.5, 0], ["Zn", "1d", 0.5, 0.5, 0.5], ["Zn", "2h", 0.5, 0.5, 0.251]], "relaxed_in": "r²SCAN", "starting_structure": "a calculated one from the Alexandria database"}, "values": {"filled_shells": {"Hf 5d": {"electrons_per_atom": 3.4, "centre_eV": -1.87, "lower_mark_eV": -5.0, "upper_mark_eV": -0.3}, "W 5d": {"electrons_per_atom": 5.1, "centre_eV": -1.64, "lower_mark_eV": -3.5, "upper_mark_eV": -0.5}, "Zn 3d": {"electrons_per_atom": 9.9, "centre_eV": -7.23, "lower_mark_eV": -7.4, "upper_mark_eV": -7.0}}, "states_at_the_fermi_level_per_eV_per_atom": 0.45, "mean_states_per_eV_per_atom_in_ranges_from_the_fermi_level": {"−1.5 to 0 eV": 0.95, "−0.3 to 0 eV": 0.78, "0 to 0.3 eV": 0.42, "0 to 1.5 eV": 0.48}, "shares_at_the_fermi_level_percent": {"Hf 5d": 63, "W 5d": 15, "Zn 3d": 1, "the rest": 20}, "states_at_the_fermi_level_per_eV_per_atom_of_its_element": {"Hf 5d": 0.57, "W 5d": 0.55, "Zn 3d": 0.01}}, "ground_state": {"method": "r²SCAN", "program": "our DFT code", "energy_above_hull_meV_per_atom": 45, "magnetic_order": "none"}, "notes_on_the_results": {"notes": ["Within 1.5 eV of the Fermi level the density of states, per eV and atom and averaged over about 0.1 eV, is highest (1.16) at −0.70 eV. It stays above half of that from −1.63 to −0.08 eV, which reaches beyond those 1.5 eV. Within 1.5 eV of the Fermi level it is lowest (0.33) at +0.60 eV."]}, "run_times": {"this_property": ["Our DFT code, r²SCAN single point with density of states (8 atoms, 363 k-points, 2,000-point k-mesh for the density of states): 14 s on 16 vCPUs (AMD EPYC)."]}}